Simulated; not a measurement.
{"formula": "Nb6Co7", "space_group": "R-3m", "property": "lattice thermal conductivity", "of": {"temperature_K": 300}, "method": {"name": "the phonons' Boltzmann equation with three-phonon, four-phonon and isotope scattering but none by electrons or spins, and wave-like tunnelling between branches, on forces from r²SCAN", "program": "The DFT code, phono3py 4.13 and FourPhonon 1.3, with our own scripts for the force constants", "known_error": "In our test on six metals, against the lattice's part in published calculations that have the electrons' scattering, three came within 15% and three were about 2 to 4 times too high, and four carbides and nitrides that we checked for their high values were 4 to 9 times too high."}, "notes": ["The conductivity is a mean over directions, for the perfect lattice as it is at 0 K, whether or not that survives to this temperature.", "The force constants were fitted to the forces in 46 randomly displaced supercells, without the long-range forces of Born charges, which need a gap.", "The forces are those of the antiferromagnetic state that was calculated, at 0 K. Heat that the spins carry is left out, and so is their scattering of phonons. That scattering would lower the lattice's part, above all where the spins are disordered.", "In r²SCAN the crystal has no gap, or one of under 0.1 eV. Heat that electrons carry, which is most of a good metal's, is left out, and so is their scattering of phonons. In our test, InAs, InSb and black phosphorus, whose calculated gaps are under 0.1 eV, came within 13% of their measured conductivities. Cu, TiC and θ-TaN came within 15% of the lattice's part in published calculations that have that scattering, but W was 4 times as high. Al was about 2 to 3.5 times as high as published even without it. TiN, HfN, TaC and NbC, which were checked for their high values, were 4 to 9 times as high as published lattice parts.", "The strongest bonds set the cubic forces' share, which says little of a loosely held atom.", "The carriers' medians are weighted by the heat that each mode carries, and that of the free path needn't be the product of the other two. These medians follow whichever modes still carry the heat, so more scattering can raise them.", "Branches are counted from the lowest at each wavevector.", "The phonons' mesh has 729 wavevectors, and a listed mode's share of the heat is that of all its equivalent wavevectors together. The modes nearest Γ also stand for the longer waves that the mesh misses, so their shares, and those of the lowest frequencies, depend on the mesh.", "Tunnelling between branches is in the conductivity, and is left out of the shares of the heat and of the medians. Tunnelling isn't calculated again for any figure in grains, with one isotope or without four-phonon scattering.", "The grains' walls are taken to scatter every phonon.", "The heat capacity and the diffusivity too are the vibrations' alone.", "The supercells' electrons are smeared by 0.2 eV, which weakens any anomaly that comes from the Fermi surface.", "Wavevectors q are in the reciprocal axes of the conventional cell.", "The remaining notes are on the crystal's structure and ground state.", "r²SCAN puts the magnetic metals Cr, Fe and Co too low in energy beside many of their compounds, so one that has been made can seem unstable, most of all where that element is among its competing phases.", "r²SCAN can give a metal moments that are too large, or that the real one lacks, and can choose the wrong order."], "caution": "The crystal's structure or ground state is in some doubt; see the notes after the results.", "structure": {"cell": {"a": 4.857, "c": 26.464}, "sites": [["Nb", "6c", 0, 0, 0.1685], ["Nb", "6c", 0, 0, 0.3478], ["Nb", "6c", 0, 0, 0.451], ["Co", "3a", 0, 0, 0], ["Co", "18h", 0.1681, 0.8319, 0.925]], "relaxed_in": "r²SCAN", "starting_structure": "a calculated one from the Materials Project"}, "values": {"conductivity_W_per_m_K": 11, "conductivity_by_axis_W_per_m_K": {"a": 12, "b": 12, "c": 9.2}, "isotopically_pure_conductivity_W_per_m_K": 11, "conductivity_in_100_nm_grains_W_per_m_K": 7.2, "lattice_thermal_diffusivity_mm2_per_s": 3.9, "isochoric_heat_capacity_MJ_per_m3_K": 2.8, "heat_carriers": {"median_free_path_nm": 32, "median_speed_km_per_s": 2.5, "median_lifetime_ps": 12, "percent_of_heat_capacity_that_carries_half_the_heat": 1.9}, "frequency_below_which_heat_is_carried_cm-1": {"50%": 79, "90%": 191}, "percent_of_heat_by_frequency_cm-1": {"0 to 25": 7, "25 to 50": 17, "50 to 75": 24, "75 to 100": 13, "100 to 125": 7, "125 to 150": 8, "150 to 175": 7, "175 to 200": 9, "200 to 225": 4, "over 225": 3}, "percent_of_heat_by_branch": {"1": 18, "2": 17, "3": 19, "4": 5, "5": 8, "6": 1, "7 to 39": 32}, "modes_that_carry_the_most_heat": [{"branch": 3, "at": "q = (1/9, 0, 0)", "equivalent_wavevectors": 6, "frequency_cm-1": 51, "speed_km_per_s": 5.7, "lifetime_ps": 28, "percent_of_heat": 3.4}, {"branch": 3, "at": "q = (0, 1/9, 1/3)", "equivalent_wavevectors": 6, "frequency_cm-1": 55, "speed_km_per_s": 5.4, "lifetime_ps": 31, "percent_of_heat": 2.9}, {"branch": 3, "at": "q = (0, 0, 1/3)", "equivalent_wavevectors": 2, "frequency_cm-1": 23, "speed_km_per_s": 5.4, "lifetime_ps": 170, "percent_of_heat": 2.6}, {"branch": 3, "at": "q = (1/9, 0, 1/3)", "equivalent_wavevectors": 6, "frequency_cm-1": 56, "speed_km_per_s": 5.5, "lifetime_ps": 24, "percent_of_heat": 2.4}, {"branch": 1, "at": "q = (1/9, 0, 0)", "equivalent_wavevectors": 6, "frequency_cm-1": 24, "speed_km_per_s": 2.7, "lifetime_ps": 74, "percent_of_heat": 2.0}, {"branch": 3, "at": "q = (0, 1/9, 2/3)", "equivalent_wavevectors": 6, "frequency_cm-1": 66, "speed_km_per_s": 5.1, "lifetime_ps": 29, "percent_of_heat": 1.8}, {"branch": 2, "at": "q = (1/9, 0, 0)", "equivalent_wavevectors": 6, "frequency_cm-1": 26, "speed_km_per_s": 2.9, "lifetime_ps": 51, "percent_of_heat": 1.6}, {"branch": 1, "at": "q = (1/9, 0, 1/3)", "equivalent_wavevectors": 6, "frequency_cm-1": 27, "speed_km_per_s": 2.8, "lifetime_ps": 62, "percent_of_heat": 1.6}], "heat_capacity_weighted_anharmonic_linewidth_percent_of_frequency": 0.5, "cubic_forces_at_classical_thermal_displacements_percent_of_harmonic": 12, "four_phonon_percent_of_heat_carrying_phonons_scattering": 6, "tunnelling_percent_of_conductivity": 2}, "ground_state": {"method": "r²SCAN", "program": "dft", "energy_above_hull_meV_per_atom": 37, "magnetic_order": "antiferromagnetic", "kind_of_order_is_decided_in_this_method": false}, "notes_on_the_results": {"notes": ["The conductivity would be 7% higher without four-phonon scattering, and 1% lower in the relaxation-time approximation.", "Our own correction for the longest sound waves, which phono3py's mesh samples poorly, gives 8% of the conductivity.", "A separate calculation of its harmonic spectrum, by frozen waves, found no imaginary mode at its own wavevectors.", "The remaining notes are on the crystal's structure and ground state.", "The magnetic order is undecided, since the lowest states are too close to rank with confidence."]}, "run_times": {"this_property": ["Drawing of randomly displaced supercells: 2 s on 4 vCPUs (AMD EPYC).", "r²SCAN single point, 40 runs (spin-polarised): from 3.4 min (78 atoms, 18 k-points) to 14 min (104 atoms, 18 k-points) on 16 vCPUs, summing to 4.8 h.", "r²SCAN single point, 10 runs (130 atoms, spin-polarised): from 5.0 min (20 k-points) to 8.1 min (24 k-points) on 32 vCPUs (AMD EPYC), summing to 63 min.", "phono3py and FourPhonon, phonon Boltzmann transport with three-phonon scattering and randomly sampled four-phonon processes, after a fit of force constants to given forces (13 atoms, 729 three-phonon q-points): 9.0 min on 16 vCPUs (AMD EPYC).", "Together these used 112 vCPU-hours."]}}